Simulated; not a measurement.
{"formula": "Sc2Mg2C", "space_group": "R-3m", "property": "electric field gradients and quadrupole couplings", "method": {"name": "r²SCAN", "program": "dft", "known_error": "In our tests on 74 crystals, none a known magnet or with a U, 83 quadrupole couplings lay typically 10% from the measured ones, but small ones can be far off, and in four salts with nearly degenerate d orbitals Fe's Mössbauer splittings were mostly 1.6 to 3 times too large."}, "notes": ["The gradients are for atoms at rest. Vzz is the tensor's principal value of largest size. A coupling is the size of eQVzz/h, for the isotope's tabulated quadrupole moment Q (Stone, IAEA, INDC(NDS)-0833, 2021).", "The gradients are those of the magnetic state, whose order, uneven filling of the orbitals or slight distortion can give a site a gradient or an asymmetry that the structure's symmetry forbids. Where it makes a site's atoms differ, the largest is given. An NQR line leaves out the hyperfine field of that order, which would split it."], "caution": "Some of these results are doubtful; see the notes after them.", "structure": {"cell": {"a": 3.304, "c": 31.944}, "sites": [["Sc", "6c", 0, 0, 0.3717], ["Mg", "6c", 0, 0, 0.2075], ["C", "3a", 0, 0, 0]], "relaxed_in": "r²SCAN", "starting_structure": "a calculated one from the Alexandria database"}, "values": {"sites": {"Sc": {"Vzz_1e21_V_per_m2": 1.43, "asymmetry": 0.0, "Vzz_axis": "along c", "isotope": "45Sc", "quadrupole_coupling_size_MHz": 7.62, "highest_NQR_line_MHz": 1.63}, "Mg": {"Vzz_1e21_V_per_m2": -0.83, "asymmetry": 0.0, "isotope": "25Mg", "quadrupole_coupling_size_MHz": 3.99, "highest_NQR_line_MHz": 1.2}, "C": {"Vzz_1e21_V_per_m2": 0.61, "asymmetry": 0.0}}}, "ground_state": {"method": "r²SCAN", "program": "dft", "energy_above_hull_meV_per_atom": 2, "magnetic_order": "antiferromagnetic", "kind_of_order_is_decided_in_this_method": false}, "notes_on_the_results": {"notes": ["At Mg and C, a coarser mesh of k-points may change the gradient by up to a quarter, or by 0.04 × 10²¹ V/m² where it is small.", "The remaining notes are on the crystal's structure and ground state.", "The magnetic order is undecided, since the lowest states are too close to rank with confidence. Each spin is spread over several atoms or lies between them. The spin density's absolute value adds up to 0.89 μB per formula unit, and the moments within atomic spheres, without their signs, to 0.31. The state that counts as parallel spins has a net moment of 0.64 μB per formula unit. DFT often gives a metal weak moments that the real one lacks, so this one's may not be real."]}, "run_times": {"this_property": ["r²SCAN single point with electric field gradients, 2 runs (10 atoms, spin-polarised): 1.7 min (961 k-points) and 6.5 min (2,700 k-points) on 4 vCPUs (Intel Xeon)."]}}